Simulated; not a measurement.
{"formula": "Na2In2GeS6", "space_group": "Cc", "property": "the gap in a hybrid made for molecules, with unscreened exchange at long range", "method": {"name": "a long-range corrected hybrid, starting from the crystal as relaxed in r²SCAN+rVV10", "program": "dft", "settings": {"hybrid": "LC-wPBE"}, "run_in": "LC-ωPBE", "as_run": ["The DFT code calculated the crystal as relaxed in r²SCAN+rVV10, with no atom moved, in LC-ωPBE, which has no exact exchange at short range and 100% at long range, on PBE."], "in_general": "CAM-B3LYP (Yanai et al., 2004) and LC-ωPBE (Vydrov and Scuseria, 2006) lack a crystal's screening. Spin–orbit coupling and zero-point motion are left out. Allowing for those, in our tests CAM-B3LYP's gaps were 1 to 3 eV too wide in semiconductors and main-group oxides, and LC-ωPBE's 4 to 5, reaching 5 and 7 with partly filled d shells. CAM-B3LYP was within about 1 eV in alkali halides and alkaline-earth fluorides. The DFT code gives the levels and the moments. Our own scripts find the band edges, taking levels between the k-mesh's points from a like hybrid of shorter range."}, "notes": ["The DFT code calculated the crystal as relaxed in r²SCAN+rVV10, with no atom moved, in LC-ωPBE, which has no exact exchange at short range and 100% at long range, on PBE."], "structure": {"cell": {"a": 12.164, "b": 7.771, "c": 12.294, "beta": 109.05}, "sites": [["Na", "4a", 0, 0.0754, 0], ["Na", "4a", 0.2203, 0.3023, 0.6684], ["In", "4a", 0.0396, 0.4184, 0.3131], ["In", "4a", 0.3543, 0.0649, 0.0073], ["Ge", "4a", 0.2927, 0.2241, 0.2538], ["S", "4a", 0.02, 0.2758, 0.4832], ["S", "4a", 0.2156, 0.0022, 0.8099], ["S", "4a", 0.2173, 0.2526, 0.0655], ["S", "4a", 0.251, 0.4558, 0.3399], ["S", "4a", 0.4169, 0.1965, 0.626], ["S", "4a", 0.4843, 0.2294, 0.3021]], "relaxed_in": "r²SCAN+rVV10", "starting_structure": "a measured one from the Crystallography Open Database"}, "values": {"band_gap_by_LC-ωPBE_in_eV": 8.39}, "notes_on_the_results": {"notes": ["Band gap (LC-ωPBE): 8.39 eV, direct, at Γ. r²SCAN+rVV10's own gap is 2.71 eV, and direct."]}, "run_times": {"this_calculation": ["LC-ωPBE single point (22 atoms, 24 k-points): 2.1 min on 32 vCPUs (AMD EPYC).", "The DFT code, double-range-separated hybrid single point with band energies (22 atoms, 24 k-points, bands at 2 k-points): 8.8 min on 32 vCPUs (Intel Xeon).", "Together these used 5.9 vCPU-hours."]}}